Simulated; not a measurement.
{"formula": "Cs2K3OsO6", "space_group": "C2/m", "property": "magnetic ordering temperature, exchange couplings and magnons", "method": {"name": "r²SCAN fit to collinear orders' energies, with a classical Monte Carlo", "program": "The DFT code and UppASD 6.0.2", "known_error": "On insulators in our tests, it came within a quarter of the measured ordering temperature for 8 of 17, and was mostly too high."}, "notes": ["These values belong to the calculated collinear order, which may well not be the real one, and another order would have others.", "The couplings are from the energies of collinear orders, with the relaxed crystal held. 10 runs were made, in cells of up to 24 atoms. The k-meshes have 40 to 50 points.", "They are fitted to E = −Σ J e·e over pairs of unit vectors, so a positive J favours parallel spins. There are 5 couplings, out to 8.4 Å, which take in those of longer bonds. They have as many terms as there are energies, so nothing tests the fit.", "The magnons are from linear spin-wave theory without anisotropy.", "The Curie–Weiss temperature is much rougher than an ordering temperature, and can have the wrong sign where couplings compete.", "A coupling's neighbours are the number of such pairs that an atom of its first site has, on average.", "With the same couplings, quantum spins S would have mean-field and Curie–Weiss temperatures (S + 1)/S times as large as these classical ones.", "The values leave out spin–orbit coupling.", "The remaining notes are on the crystal's structure and ground state.", "The magnetic orders were compared without spin–orbit coupling, which is strong on Os, and can change which is lowest.", "r²SCAN can choose the wrong magnetic order, or give one to a crystal that really has none."], "caution": "The crystal's structure or ground state is in some doubt; see the notes after the results.", "structure": {"cell": {"a": 6.791, "b": 12.009, "c": 6.145, "beta": 111.74}, "sites": [["Cs", "4g", 0, 0.1695, 0], ["K", "2c", 0, 0, 0.5], ["K", "4h", 0, 0.3512, 0.5], ["Os", "2b", 0, 0.5, 0], ["O", "4i", 0.3326, 0, 0.1814], ["O", "8j", 0.1787, 0.3868, 0.2005]], "relaxed_in": "r²SCAN", "starting_structure": "a calculated one from the Alexandria database"}, "values": {"neel_temperature_K": 27, "mean_field_temperature_K": 38, "curie_weiss_temperature_K": 2.3, "model_keeps_the_order": true, "magnon_bandwidth_meV": 30, "fastest_magnon_speed_km_per_s": 11, "slowest_magnon_speed_km_per_s": 3.9, "mean_spins_with_what_they_induce_μB": {"Os": 1.0}, "chief_couplings": [{"pair": "Os–Os", "distance_Å": 6.15, "neighbours": 2, "spins": "opposed", "J_meV": -0.05}, {"pair": "Os–Os", "distance_Å": 6.79, "neighbours": 2, "spins": "parallel", "J_meV": 0.02}, {"pair": "Os–Os", "distance_Å": 6.9, "neighbours": 4, "spins": "parallel", "J_meV": 1.29}, {"pair": "Os–Os", "distance_Å": 7.28, "neighbours": 2, "spins": "opposed", "J_meV": -2.34}, {"pair": "Os–Os", "distance_Å": 8.36, "neighbours": 4, "spins": "opposed", "J_meV": 0.05}]}, "ground_state": {"method": "r²SCAN", "program": "dft", "energy_above_hull_meV_per_atom": 29, "magnetic_order": "antiferromagnetic"}, "notes_on_the_results": {"notes": ["All of one atom's couplings add up to: Os +9.79 meV. In such a sum each counts as positive where it favours this order. In the model, parallel spins lie 4.6 meV per spin above this order, with the structure held.", "In the model this order is stable against every small turn, so no spiral, canting or other order lies lower.", "The remaining notes are on the crystal's structure and ground state.", "Without a U, the gap in r²SCAN of a compound with moments on an open d shell can be several times too narrow."]}, "run_times": {"this_property": ["r²SCAN single point, 10 runs (24 atoms, spin-polarised): from 14 s (45 k-points) to 37 s (48 k-points) on 16 vCPUs (Intel Xeon), summing to 3.8 min.", "UppASD, classical Heisenberg Monte Carlo temperature scan with the model's ground state and spin waves (2 spins and 14 couplings per cell, supercells of some thousands of spins): 18 s on 16 vCPUs (Intel Xeon).", "Together these used 66 vCPU-minutes."]}}